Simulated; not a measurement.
{"formula": "CrV3(PO4)6", "space_group": "R3", "property": "magnetic ground state among collinear orders", "method": {"name": "r²SCAN+U (U = 1 eV on Cr and 1 eV on V)", "program": "dft", "known_error": "On oxides and halides with a U in our tests, it told rightly whether a magnet has a net moment or is an antiferromagnet in 158 of 184, missed measured ordered moments by 0.3 μB on average, and gave an order to 10 of 11 that really have none. Its competing phases and elements may have used one too. Put on one zero, their energies agreed within 0.13 meV per atom in nine of ten, but about one magnetic run in fifty ended in another state."}, "notes": ["The moments are spins alone, and a site's is that within a sphere whose radius is about 0.4 of its atom's shortest bond.", "A label such as V1 counts that element's sites, in the structure's order.", "In our tests on oxides, the gap in r²SCAN with a U missed measured ones by 0.5 eV on average, and was about as often too wide as too narrow."], "caution": "Some of these results are doubtful; see the notes after them.", "values": {"magnetic_order": "ferromagnetic", "kind_of_order_is_decided_in_this_method": false, "net_moment_μB_per_formula_unit": 3.0, "magnetisation_T": 0.082, "site_moments_μB": {"Cr": 2.39, "V1": 0.05, "V3": 0.06}, "list_of_orders": [{"order": "parallel spins", "energy_meV_per_magnetic_atom": 0}, {"order": "spins opposed in none of the Cr–Cr pairs at 8.30 Å and all at 8.61 Å", "energy_meV_per_magnetic_atom": 0.9}, {"order": "spins opposed in 2/3 of the Cr–Cr pairs at 8.30 Å and 1/3 at 8.61 Å", "energy_meV_per_magnetic_atom": 1.5}, {"order": "spins opposed in 2/3 of the Cr–Cr pairs at 8.30 Å and 2/3 at 8.61 Å", "energy_meV_per_magnetic_atom": 1.7}]}, "structure": {"cell": {"a": 8.3, "c": 21.454}, "sites": [["Cr", "3a", 0, 0, 0.0016], ["V", "3a", 0, 0, 0.2211], ["V", "3a", 0, 0, 0.4983], ["V", "3a", 0, 0, 0.7168], ["P", "9b", 0.0038, 0.2824, 0.108], ["P", "9b", -0.0023, 0.7198, 0.6093], ["O", "9b", -0.0112, 0.8136, 0.549], ["O", "9b", 0.064, 0.2099, 0.7634], ["O", "9b", 0.0023, 0.8226, 0.2695], ["O", "9b", 0.0708, 0.218, 0.0538], ["O", "9b", 0.1444, 0.4915, 0.1174], ["O", "9b", 0.1864, 0.7409, 0.6164], ["O", "9b", 0.1557, 0.4753, 0.8352], ["O", "9b", 0.192, 0.7315, 0.3313]], "relaxed_in": "r²SCAN+U (U = 1 eV on Cr and 1 eV on V)", "starting_structure": "a calculated one from the Materials Project"}, "ground_state": {"method": "r²SCAN+U", "program": "dft", "energy_above_hull_meV_per_atom": 36}, "notes_on_the_results": {"notes": ["By their coarse meshes of k-points, the list's energies can be several meV off.", "The magnetic order is undecided, since the lowest states are too close to rank with confidence. One of them has opposed spins and no net moment, and the values are for another. The spins lie 8.3 Å or more apart and hardly couple, so they would be paramagnetic at all but the lowest temperatures.", "This is the lowest state found from five collinear starts. The list's distances and energies, per Cr, are from rougher runs with fewer k-points, on the structure relaxed from parallel spins. With the full k-points, and relaxed only where that promised a gain, the best other state lies 0.9 meV per Cr higher. The list leaves out the state without moments, which lies at +3029."]}}